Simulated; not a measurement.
{"formula": "La2CrSbO7", "space_group": "Imma", "property": "electronic permittivity and Born charges", "method": {"name": "HSE06 perturbation theory, with the ions held, on the structure from r²SCAN+U (U = 1 eV on Cr), in its magnetic order", "program": "dft", "known_error": "In our tests of HSE06 on 15 magnetic insulators, beside four in which it gave no value or didn't finish, the electronic permittivity was typically 6% from the measured one, and no crystal's mean error was much over 10%, except in two compounds of Eu, whose values were 20 and 51% too high."}, "notes": ["The indices and the reflectance, at normal incidence, hold well below the gap and above the vibrations, and the polarisability is by Clausius and Mossotti's relation. A single permittivity is a mean over directions, and the single index and the reflectance follow from the mean electronic permittivity. The principal indices are listed lowest first, and the birefringence is their spread.", "Tensors have x along a and y in the plane of a and b, and a Born tensor is that of the atom at its site's listed position, with a row for each direction of the field. An element's sites are numbered in the structure's order.", "The structure's stability wasn't tested in HSE06.", "The values leave out spin–orbit coupling.", "The remaining notes are on the crystal's structure and ground state.", "In our tests on oxides, the gap in r²SCAN with a U missed measured ones by 0.5 eV on average, and was about as often too wide as too narrow.", "r²SCAN+U can choose the wrong magnetic order, or give one to a crystal that really has none."], "caution": "The crystal's structure or ground state is in some doubt; see the notes after the results.", "values": {"electronic_permittivity": 4.24, "refractive_index": 2.06, "principal_refractive_indices": [2.041, 2.051, 2.087], "birefringence": 0.046, "reflectance_below_the_gap": 0.12, "electronic_polarisability_Å3_per_formula_unit": 18.1, "electronic_permittivity_tensor": [[4.36, 0, 0], [0, 4.17, 0], [0, 0, 4.21]], "born_charges_e": [{"site": "La1", "mean": 4.09, "tensor": [[3.79, 0, 0], [0, 4.4, 0.12], [0, 0.11, 4.09]]}, {"site": "La2", "mean": 4.14, "tensor": [[4.39, 0, 0.39], [0, 3.89, 0], [0.37, 0, 4.13]]}, {"site": "Cr", "mean": 3.42, "tensor": [[3.44, 0, -0.42], [0, 3.53, 0], [-0.48, 0, 3.28]]}, {"site": "Sb", "mean": 5.03, "tensor": [[5.14, 0, 0], [0, 4.94, -0.39], [0, -0.19, 5.01]]}, {"site": "O1", "mean": -2.81, "tensor": [[-2.95, 0, 0], [0, -2.69, 0], [0, 0, -2.8]]}, {"site": "O2", "mean": -2.39, "tensor": [[-1.87, 0, 0], [0, -3.13, 0], [0, 0, -2.17]]}, {"site": "O3", "mean": -2.46, "tensor": [[-3.2, 0, 0], [0, -2.0, 0], [0, 0, -2.18]]}, {"site": "O4", "mean": -2.25, "tensor": [[-2.18, -0.11, -0.36], [-0.15, -2.24, -0.36], [-0.38, -0.36, -2.34]]}]}, "structure": {"cell": {"a": 7.464, "b": 7.478, "c": 10.488}, "sites": [["La", "4a", 0, 0, 0], ["La", "4c", 0.25, 0.25, 0.25], ["Cr", "4d", 0.25, 0.25, 0.75], ["Sb", "4b", 0, 0, 0.5], ["O", "4e", 0, 0.25, 0.1276], ["O", "4e", 0, 0.25, 0.4263], ["O", "4e", 0, 0.25, 0.8315], ["O", "16j", 0.1956, 0.0454, 0.6248]], "relaxed_in": "r²SCAN+U (U = 1 eV on Cr)", "starting_structure": "a guess, made by putting other elements into another crystal's structure, and relaxing or resizing it with learned potentials"}, "ground_state": {"method": "r²SCAN+U", "program": "dft", "energy_above_hull_meV_per_atom": 30, "magnetic_order": "ferromagnetic", "kind_of_order_is_decided_in_this_method": false}, "notes_on_the_results": {"notes": ["The remaining notes are on the crystal's structure and ground state.", "The magnetic order is undecided, since the lowest states are too close to rank with confidence.", "The gap depends on the order: in r²SCAN+U and on the same k-points, another state, with opposed spins and no net moment, has a gap that is 0.15 eV wider."]}, "run_times": {"this_property": ["HSE06 single point (22 atoms, 16 k-points, spin-polarised): 32 s on 16 vCPUs (Intel Xeon).", "HSE06 DFPT permittivity and Born charges with their ground state (22 atoms, 16 k-points, further k-points of its own for the field's response, spin-polarised): 4.8 min on 32 vCPUs (Intel Xeon).", "Together these used 2.7 vCPU-hours."]}}